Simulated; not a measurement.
{"formula": "ZrRh2Cu", "space_group": "Fm-3m", "property": "orbital make-up of the electronic states", "method": {"name": "r²SCAN, with Löwdin's projections of the states", "program": "our DFT code", "known_error": "In our tests on 61 crystals, our DFT code and VASP agreed within 0.05 eV on a centre and 1 point on a share nine times in ten, but another choice of orbitals often changes a share by 10 to 60% of itself, and typically moves a centre by 0.1 eV, or by 0.3 for an early metal's d and 0.7 for a metal's p."}, "notes": ["Our DFT code projects the states on free atoms' orbitals, made orthogonal by Löwdin's method, and our own script averages over energy, so counts and shares are approximate.", "A shell's centre is the mean energy of the middle 80% of its filled states, over all its element's atoms, and its marks are the means around their 10% and 90% points. Its count includes its share of the bonds, so a formally empty shell has one too.", "Energies are from the Fermi level, and states are counted down to −12 eV, or −17 for Zr 4d. A shell may have gaps between its marks, so its centre is a mean and needn't be a level. Weight in a distant band can pull a mark far out, and the centre too.", "Densities of states are of both spins, and are converged to about 5%, except beside narrow peaks and in dips. Those at the Fermi level are averaged over about 0.1 eV, so beside a steep edge they take in its tail.", "The rest of the states lies in shells that aren't named, such as most elements' outer s, or in no orbital, as between the atoms. Most metals' empty p shells aren't projected on, so their neighbours' counts and shares take in part of that weight."], "values": {"filled_shells": {"Zr 4d": {"electrons_per_atom": 2.9, "centre_eV": -2.92, "lower_mark_eV": -4.7, "upper_mark_eV": -0.7}, "Rh 4d": {"electrons_per_atom": 8.4, "centre_eV": -2.39, "lower_mark_eV": -4.1, "upper_mark_eV": -0.7}, "Cu 3d": {"electrons_per_atom": 9.7, "centre_eV": -2.13, "lower_mark_eV": -3.6, "upper_mark_eV": -0.8}}, "states_at_the_fermi_level_per_eV_per_atom": 0.79, "mean_states_per_eV_per_atom_in_ranges_from_the_fermi_level": {"−1.5 to 0 eV": 1.67, "−0.3 to 0 eV": 1.1, "0 to 0.3 eV": 0.44, "0 to 1.5 eV": 0.36}, "shares_at_the_fermi_level_percent": {"Rh 4d": 48, "Zr 4d": 20, "Cu 3d": 9, "the rest": 23}, "states_at_the_fermi_level_per_eV_per_atom_of_its_element": {"Zr 4d": 0.62, "Rh 4d": 0.76, "Cu 3d": 0.29}}, "structure": {"cell": {"a": 6.217}, "sites": [["Zr", "4a", 0, 0, 0], ["Rh", "8c", 0.25, 0.25, 0.25], ["Cu", "4b", 0.5, 0.5, 0.5]], "relaxed_in": "r²SCAN", "starting_structure": "a calculated one from the Alexandria database"}, "ground_state": {"method": "r²SCAN", "program": "our DFT code", "energy_above_hull_meV_per_atom": 75, "magnetic_order": "none"}, "notes_on_the_results": {"notes": ["Within 1.5 eV of the Fermi level the density of states, per eV and atom and averaged over about 0.1 eV, is highest (3.43) at −1.20 eV. It stays above half of that from −1.38 to −0.68 eV. Within 1.5 eV of the Fermi level it is lowest (0.13) at +0.70 eV.", "The remaining notes are on the crystal's structure and ground state.", "The crystal lies 75 meV per atom above another structure of this formula, one from Alexandria in space group P4/mmm."]}, "run_times": {"this_property": ["Our DFT code, r²SCAN single point with density of states (4 atoms, 10×10×10 k-mesh, 18×18×18 k-mesh for the density of states): 20 s on 4 vCPUs (Intel Xeon)."]}}